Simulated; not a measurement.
{"formula": "Zr3Fe8Ga", "space_group": "P3m1", "property": "Bader charges", "method": {"name": "r²SCAN, with Bader's analysis of the density", "program": "our DFT code", "known_error": "In our tests on over 100 crystals, our DFT code's and VASP's mean charges of an element differed by 0.01 e in the median, and by about 0.3 e at most, in perchlorates, where our DFT code's match a calculation with all the electrons."}, "notes": ["Sites are numbered by element in the order of the structure's list, and are given only where an element's atoms differ by 0.05 e or more.", "A Bader charge is not an oxidation state: in a salt it's usually smaller, and in an alloy it also counts how the atoms share the space.", "Our own script averages the atoms' charges, and gives any maximum of the density on a bond between two like atoms of a non-metal or metalloid to those atoms.", "Electrons between the atoms, as in an electride, count as an atom's unless the density has a maximum there.", "The remaining notes are on the crystal's structure and ground state.", "r²SCAN puts the magnetic metals Cr, Fe and Co too low in energy beside many of their compounds, so one that has been made can seem unstable, most of all where that element is among its competing phases.", "r²SCAN can give a metal moments that are too large, or that the real one lacks, and can choose the wrong order."], "caution": "The crystal's structure or ground state is in some doubt; see the notes after the results.", "values": {"mean_charges_e": {"Zr": 1.38, "Fe": -0.49, "Ga": -0.18}, "charges_of_unlike_sites_e": {"Fe1": -0.6, "Fe2": -0.35, "Fe3": -0.53, "Fe4": -0.47}, "mean_basin_volumes_Å3": {"Zr": 14.1, "Fe": 14.2, "Ga": 16.4}}, "structure": {"cell": {"a": 4.965, "c": 8.082}, "sites": [["Zr", "1a", 0, 0, 0], ["Zr", "1a", 0, 0, 0.385], ["Zr", "1b", "1/3", "2/3", 0.5224], ["Fe", "1c", "2/3", "1/3", 0.4451], ["Fe", "1c", "2/3", "1/3", 0.945], ["Fe", "3d", 0.4984, 0.5016, 0.1949], ["Fe", "3d", 0.833, 0.167, 0.6975], ["Ga", "1b", "1/3", "2/3", 0.8925]], "relaxed_in": "r²SCAN", "starting_structure": "a calculated one, made by putting other elements into a structure from the Materials Project or the Crystallography Open Database and relaxing it with the learned potential PET-OMat"}, "ground_state": {"method": "r²SCAN", "program": "our DFT code", "energy_above_hull_meV_per_atom": 75, "magnetic_order": "ferrimagnetic"}, "notes_on_the_results": {"notes": ["The remaining notes are on the crystal's structure and ground state.", "Another structure of this formula, one built by analogy with a form of Zr₃Fe₈Al, in space group R3m, lies 18 meV per atom below the crystal."]}, "run_times": {"this_property": ["Our DFT code, r²SCAN single point with Bader charges (12 atoms, 600 k-points, spin-polarised): 80 s on 16 vCPUs (Intel Xeon)."]}}